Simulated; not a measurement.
{"formula": "Ge", "space_group": "Fd-3m", "property": "a dopant's or impurity's charge states, levels and formation energy", "of": {"defect": "interstitial As"}, "series": ["Guests between the atoms in Ge (Fd-3m)", "As between the atoms in different crystals"], "results": {"r²SCAN": {"method": {"name": "r²SCAN supercell at one k-point, searched from several starting structures in PBEsol, corrected for its size, and set against HSE06's band edges, with the energies of the states that are stable or nearly so from a larger supercell of 128 atoms at four k-points", "program": "VASP 6.6.1 for the supercells and the alignment of the band edges, and our DFT code for the host's permittivities, gap in HSE06 and competing phases, with our own scripts for the search, the relaxations and the size correction", "known_error": "As it's run here, against 10 measured levels of interstitials (all in Si or Ge), this method was 0.08 eV off on average, or 7% of the gap (18% at worst), where guessing mid-gap is 27% off. Any that it didn't find in the gap (2) count as at its edge. That passed our mark. For impurities of all sorts it missed our pass mark in Ge, since it lacked over a fifth of the levels and it often mistook the change from one guest to another: 29 levels were 24% of the gap off on average, and mostly too high. The tests of the method as it's run here weren't blind: the calculation, and our rules for which values count, were refined after results on those cases had been seen, though nothing was fitted to them. Formation energies were checked only for 8 interstitial 3d metals in Si, and were 0.43 eV (16%) from measured ones on average, and mostly too low.", "formation_energies": "They are VASP's, all lowered by 0.03 eV, which is our DFT code's difference from it on single points at a charge of 0, each with its own elements. That is because VASP's PAW files here are lighter."}, "values": {"host_band_gap_in_HSE06_eV": 0.76, "stable_charges": [1, 0, -1], "transition_levels": [{"charges": "+1/0", "above_valence_band_eV": 0.36, "below_conduction_band_eV": 0.4}, {"charges": "0/-1", "above_valence_band_eV": 0.38, "below_conduction_band_eV": 0.38}], "formation_energy_with_fermi_level_at_valence_band_top_eV": {"+1": 3.63, "0": 4.0, "-1": 4.38}, "formation_energy_with_fermi_level_in_mid_gap_eV": 4.0, "growth_for_these_energies": {"favours_the_defect": "most", "chemical_potentials_from_elements_at_0_K_eV": {"As": -0.12}, "in_equilibrium_with": ["solid GeAs from the Materials Project"]}, "unpaired_electrons": {"+1": 0, "0": 1, "-1": 0}, "capture_of_a_carrier": {"check_of_the_relaxation_energy": {"method": "r²SCAN in VASP, on its own structures, corrected for each cell's size", "in_the_first_supercell_at_one_k_point_eV": 0.12, "in_128_atoms_with_four_k_points_eV": 0.11}, "charge_before": -1, "captures": "hole", "zero_phonon_line_eV": 0.38, "relaxation_energy_eV": 0.12, "mean_phonon_energy_meV": 24, "huang_rhys_factor": 5.0, "emission_peak_if_radiative_eV": 0.26, "emission_width_at_300_K_eV": 0.19}}, "bader_charges": {"method": "Bader's partition of r²SCAN's density in our DFT code, on VASP's structures and spins, in units of e. They are usually much smaller than formal charges.", "by_the_cell's_charge": {"+1": {"guest": -0.34, "nearest_neighbours": [{"element": "Ge", "count": 5, "mean_charge": 0.05, "in_the_perfect_crystal": 0.0}]}, "0": {"guest": -0.4, "nearest_neighbours": [{"element": "Ge", "count": 5, "mean_charge": 0.04, "in_the_perfect_crystal": 0.0}]}, "−1": {"guest": -0.55, "nearest_neighbours": [{"element": "Ge", "count": 4, "mean_charge": 0.03, "in_the_perfect_crystal": 0.0}]}}}, "second_code": {"method": "Our DFT code repeated the stable states in r²SCAN as single points on VASP's structures and spins, with its own PAW files and its own energies of the elements. It then searched each for a lower electronic state, with the spin free and the atoms held. The structures, the band edges, any change in a larger supercell and any hydrogen-like estimate are taken from the first calculation, so those aren't checked.", "levels_above_valence_band": {"(+1/0)": {"VASP_eV": 0.36, "dft_eV": 0.36, "difference_as_percent_of_the_gap": -0.4}, "(0/−1)": {"VASP_eV": 0.38, "dft_eV": 0.37, "difference_as_percent_of_the_gap": -1.1}}, "formation_energy_from_the_elements_in_mid_gap": {"VASP_eV": 3.91, "dft_eV": 3.88, "difference_as_percent": -0.8}, "search_by_charge": {"+1": "It found no state more than 0.05 eV lower.", "0": "It found no state more than 0.05 eV lower.", "−1": "It found no state more than 0.05 eV lower."}}, "g0w0": {"method": "Our DFT code ran G₀W₀ from r²SCAN, without spin–orbit coupling, on the host's own cell, with a k-mesh of 4×4×4, and on the defect's closed shells, with the supercell's 54 sites and one k-point. A closed shell's quasiparticle gives the level with the atoms held, and our own code corrects that for the cell's size, taking its charge as a point. VASP's energy of the relaxation that follows is added where an electron leaves, and subtracted where one arrives. A level that takes several electrons at once is the mean of its steps. These levels weren't converged in the cell's size or checked against measurements, and a d or f level can depend strongly on the functional from which G₀W₀ starts.", "host's_gap_eV": 0.74, "levels": {"(+1/0)": {"r²SCAN's_level_as_percent_of_HSE06's_gap": 47, "G₀W₀'s_level_above_its_valence_band_eV": 0.45, "as_percent_of_its_gap": 60, "steps": [{"from_charge": 1, "to_charge": 0, "G₀W₀'s_level_with_the_atoms_held_eV": 0.55, "change_in_a_larger_supercell_eV": 0.12}]}, "(0/−1)": {"r²SCAN's_level_as_percent_of_HSE06's_gap": 50, "G₀W₀'s_level_above_its_valence_band_eV": 0.45, "as_percent_of_its_gap": 60, "steps": [{"from_charge": -1, "to_charge": 0, "G₀W₀'s_level_with_the_atoms_held_eV": 0.58, "r²SCAN's_relaxation_energy_eV": 0.12, "change_in_a_larger_supercell_eV": -0.25}]}}}}, "HSE06": {"method": {"name": "HSE06 supercell at one k-point, with the atoms relaxed from where r²SCAN left them after a search in PBEsol, and corrected for its size, with r²SCAN's changes of energy in a larger supercell of 128 atoms at four k-points", "program": "Our DFT code, after the semilocal runs in VASP 6.6.1, with our own scripts for the search, the relaxations and the size correction", "known_error": "As it's run here, against 9 measured levels of interstitials (all in Si or Ge), this method was 0.13 eV off on average, or 12% of the gap (28% at worst), where guessing mid-gap is 26% off. Any that it didn't find in the gap (2) count as at its edge. That missed our pass mark, since it lacked over a fifth of the levels. It gave no value for 1 more. For impurities of all sorts it missed our pass mark in Ge, since it lacked over a fifth of the levels and it often mistook the change from one guest to another: 30 levels were 24% of the gap off on average, and mostly too high. The tests of the method as it's run here weren't blind: the calculation, and our rules for which values count, were refined after results on those cases had been seen, though nothing was fitted to them."}, "values": {"host_band_gap_eV": 0.76, "stable_charges": [1, -1], "further_charges_may_be_stable": true, "transition_levels": [{"charges": "+1/-1", "above_valence_band_eV": 0.43, "below_conduction_band_eV": 0.33}]}}, "DD-RSH-CAM": {"method": {"name": "DD-RSH-CAM supercell at one k-point, with the atoms relaxed from where r²SCAN left them after a search in PBEsol, and corrected for its size, with r²SCAN's changes of energy in a larger supercell of 128 atoms at four k-points", "program": "Our DFT code, after the semilocal runs in VASP 6.6.1, with our own scripts for the search, the relaxations and the size correction", "known_error": "As it's run here, against 9 measured levels of interstitials (all in Si or Ge), this method was 0.23 eV off on average, or 20% of the gap (54% at worst), and mostly too high, where guessing mid-gap is 26% off. Any that it didn't find in the gap (2) count as at its edge. That missed our pass mark, since it lacked over a fifth of the levels. It gave no value for 1 more. For impurities of all sorts it missed our pass mark in Ge, since it lacked over a fifth of the levels and it often mistook the change from one guest to another: 30 levels were 23% of the gap off on average, and mostly too high. The tests of the method as it's run here weren't blind: the calculation, and our rules for which values count, were refined after results on those cases had been seen, though nothing was fitted to them."}, "values": {"host_band_gap_eV": 0.71, "stable_charges": [1, -1], "further_charges_may_be_stable": true, "transition_levels": [{"charges": "+1/-1", "above_valence_band_eV": 0.36, "below_conduction_band_eV": 0.36}]}}}, "formation_energy_from_the_elements_in_mid_gap": {"about": "The guest comes from its element at 0 K, and any atom that it replaces returns to its own, so no compound limits their chemical potentials. The Fermi level is in the middle of HSE06's gap, and each method has its own lowest charge there. The elements have r²SCAN's structures and magnetic orders in each method, but for weak moments and moves worth under 0.05 eV, and any change that r²SCAN found in a larger supercell is added in each. Unless it's noted otherwise, the r²SCAN and rev-vdW-DF2 values are VASP's, shifted by our DFT code's difference from it on single points in r²SCAN. The HSE06 value comes from the same code and supercells as its levels, with no dispersion forces. The rev-vdW-DF2 value comes from single points in VASP on r²SCAN's structures and spins, at each charge within 0.5 eV of the lowest in r²SCAN. HSE06's and rev-vdW-DF2's formation energies haven't been checked against measurements. The charge in mid-gap is 0 in r²SCAN, +1 in HSE06, +1 in rev-vdW-DF2.", "r²SCAN": {"program": "VASP, shifted towards our DFT code", "charge": 0, "energy_eV": 3.88}, "HSE06": {"program": "our DFT code", "charge": 1, "energy_eV": 3.82, "by_charge_with_fermi_level_at_valence_band_top_eV": {"+1": 3.44, "−1": 4.3}}, "rev-vdW-DF2": {"program": "VASP, shifted towards our DFT code", "charge": 1, "energy_eV": 3.39}, "agreement": {"on_the_sign": "they agree", "spread_eV": 0.49, "spread_as_percent_of_the_mean_size": 13}}, "explaining_quantities": {"about": "These are for the first supercell, and the charges that came out stable, except those whose energy is only an estimate. Each functional relaxes from the last one's structure, and stops once it's predicted to gain under 8 meV more (16 in r²SCAN, after its first step), so distances may be a few hundredths of an Å off its own minimum, or still the last one's. One k-point can split bonds that should be equal, by as much as 6% for a soft centre in a narrow gap, and so a splitting of that size doesn't show a real distortion. A guest's move off its site may be false too. Orbitals are Kohn–Sham ones at the supercell's one k-point, which misses the band edges, and count from that functional's own valence-band top with no correction for the cell's charge, so they aren't transition levels. The nearest atoms needn't all be bonded.", "host_band_edges_on_r²SCAN's_structure_with_the_mean_potentials_aligned": {"r²SCAN": {"valence_band_top_eV": 0.0, "conduction_band_bottom_eV": 0.39}, "HSE06": {"conduction_band_bottom_eV": 0.62}}, "host_static_permittivity_in_r²SCAN_principal_values": [17.6, 17.6, 17.6], "r²SCAN": {"moments_and_shares": "within VASP's atomic spheres", "by_charge": {"+1": {"nearest_atoms_Å": {"Ge": [2.42, 2.54, 2.61, 2.64, 2.94]}, "largest_move_of_a_host_atom_Å": 1.59, "the_cell's_moment_μB": 0, "highest_filled_orbital": {"eV": -0.25, "percent_on_the_guest": 1}, "lowest_empty_orbital": {"eV": 0.38, "percent_on_the_guest": 20}}, "0": {"nearest_atoms_Å": {"Ge": [2.34, 2.58, 2.7, 2.71, 2.82]}, "largest_move_of_a_host_atom_Å": 1.38, "the_cell's_moment_μB": 1, "highest_filled_orbital": {"eV": 0.04, "percent_on_the_guest": 26}, "lowest_empty_orbital": {"eV": 0.53, "percent_on_the_guest": 26}}, "-1": {"nearest_atoms_Å": {"Ge": [2.28, 2.62, 2.68, 2.75]}, "largest_move_of_a_host_atom_Å": 1.27, "the_cell's_moment_μB": 0, "highest_filled_orbital": {"eV": 0.3, "percent_on_the_guest": 30}, "lowest_empty_orbital": {"eV": 1.07, "percent_on_the_guest": 0}}}}, "HSE06": {"moments_and_shares": "Hirshfeld's and Voronoi's, in our DFT code", "by_charge": {"+1": {"nearest_atoms_Å": {"Ge": [2.42, 2.52, 2.61, 2.63, 2.95]}, "largest_move_of_a_host_atom_Å": 1.58, "the_cell's_moment_μB": 0, "highest_filled_orbital": {"eV": -0.32, "percent_on_the_guest": 2}, "lowest_empty_orbital": {"eV": 0.75, "percent_on_the_guest": 18}}, "-1": {"nearest_atoms_Å": {"Ge": [2.28, 2.6, 2.67, 2.74]}, "largest_move_of_a_host_atom_Å": 1.25, "the_cell's_moment_μB": 0, "highest_filled_orbital": {"eV": 0.31, "percent_on_the_guest": 30}, "lowest_empty_orbital": {"eV": 1.44, "percent_on_the_guest": 1}}}}, "DD-RSH-CAM": {"moments_and_shares": "Hirshfeld's and Voronoi's, in our DFT code", "by_charge": {"+1": {"nearest_atoms_Å": {"Ge": [2.42, 2.53, 2.61, 2.63, 2.94]}, "largest_move_of_a_host_atom_Å": 1.59, "the_cell's_moment_μB": 0, "highest_filled_orbital": {"eV": -0.28, "percent_on_the_guest": 2}, "lowest_empty_orbital": {"eV": 0.63, "percent_on_the_guest": 18}}, "-1": {"nearest_atoms_Å": {"Ge": [2.29, 2.61, 2.67, 2.75]}, "largest_move_of_a_host_atom_Å": 1.26, "the_cell's_moment_μB": 0, "highest_filled_orbital": {"eV": 0.28, "percent_on_the_guest": 29}, "lowest_empty_orbital": {"eV": 1.34, "percent_on_the_guest": 1}}}}}, "structure": {"host": {"relaxed_in": "r²SCAN", "relaxed_by": "our DFT code", "origin_choice": 2, "cell": {"a": 5.676}, "sites": [["Ge", "8a", 0.125, 0.125, 0.125]], "starting_structure": "a measured one from the Crystallography Open Database"}, "defect_in_r²SCAN": {"supercell_vectors_Å": [[8.515, -8.515, 0.0], [8.515, 0.0, 8.515], [0.0, -8.515, 8.515]], "the_16_nearest_atoms_from_the_guest_by_charge_Å": {"+1": [["Ge", -0.69, 0.68, 2.22], ["Ge", 1.79, -1.79, -0.17], ["Ge", 2.33, 0.77, -0.87], ["Ge", -0.77, -2.35, -0.91], ["Ge", -2.04, 2.02, 0.66], ["Ge", 0.8, 2.09, -2.28], ["Ge", -2.1, -0.81, -2.28], ["Ge", -0.61, 3.43, -0.78], ["Ge", -3.45, 0.59, -0.78], ["Ge", -0.6, 0.59, -3.65], ["Ge", 2.3, -2.27, 2.15], ["Ge", 0.87, 2.03, 3.52], ["Ge", -2.05, -0.87, 3.52], ["Ge", -2.05, -3.68, 0.7], ["Ge", 3.68, 2.06, 0.71], ["Ge", 3.68, -0.88, -2.2]], "0": [["Ge", -0.54, 0.6, 2.2], ["Ge", 1.84, -1.82, -0.05], ["Ge", -0.5, -2.5, -0.91], ["Ge", 2.51, 0.52, -0.88], ["Ge", -1.92, 1.96, 0.67], ["Ge", -1.88, -0.95, -2.24], ["Ge", 0.99, 1.91, -2.23], ["Ge", -3.26, 0.48, -0.78], ["Ge", -0.44, 3.3, -0.79], ["Ge", -0.42, 0.45, -3.65], ["Ge", 2.4, -2.35, 2.2], ["Ge", -1.84, -1.0, 3.47], ["Ge", 1.05, 1.89, 3.48], ["Ge", -1.85, -3.82, 0.65], ["Ge", 3.85, 1.89, 0.65], ["Ge", -3.27, -2.38, 2.03]], "-1": [["Ge", -0.39, 0.56, 2.18], ["Ge", 1.93, -1.78, -0.01], ["Ge", -0.32, -2.5, -0.89], ["Ge", -1.8, 1.95, 0.7], ["Ge", 2.7, 0.42, -0.87], ["Ge", -1.72, -1.01, -2.23], ["Ge", 1.14, 1.8, -2.14], ["Ge", -3.09, 0.44, -0.77], ["Ge", -0.3, 3.25, -0.76], ["Ge", -0.27, 0.41, -3.64], ["Ge", -1.66, -1.04, 3.46], ["Ge", 2.52, -2.37, 2.21], ["Ge", 1.21, 1.83, 3.47], ["Ge", -1.68, -3.85, 0.63], ["Ge", -3.1, -2.42, 2.03], ["Ge", 4.01, 1.84, 0.64]]}}}, "notes": {"on all the methods": ["Charges from +1 to −3 were calculated, in a supercell of 54 atoms whose images lie 12.0 Å apart. There, at one mean-value k-point, away from Γ, VASP relaxed 53 defect structures with PBEsol, and then, with r²SCAN, the best at each charge that the defect held. A relaxation stops, often at its first step in the second functional, once it is predicted to gain under 4 meV more in the first or 8 meV in the second (16 after its first step), and that gain is counted. One that runs out of steps may have up to 50 meV left. The size correction (after Kumagai and Oba) uses a static permittivity of 17.6. Across a direct gap of only 0.35 eV that permittivity may be too large, and so the correction too small. Of the structures in PBEsol, 36 began from random places, at charges of +1, 0 and −1. Where PBEsol left other forms near the best there, the lowest few were relaxed in r²SCAN too. Last, two in PBEsol began from the best structure of a nearby charge. That stage found no clearly lower state that is counted. Since the first supercell's size can decide between close structures, one more of them, at a charge of −1, was relaxed in r²SCAN in a larger one too. No clearly lower state came of that.", "Only its likeliest places and some random ones were calculated, so a lower one may have been missed.", "A guest that takes a host atom's site, and leaves that atom between the others, can count as this defect too, but the search often misses such forms. The values aren't compared with those of the two as separate defects, which may cost less.", "Only the nearest neighbours are listed, so longer bonds may be left out.", "Every value leaves out spin–orbit coupling, which in r²SCAN narrows the host's gap by 0.09 eV (26%).", "The host was relaxed with its symmetry kept. On a coarser k-mesh that both codes took, VASP's gap with the supercell's PAW files differs from our DFT code's in HSE06 by −0.033 eV (−4.3%), and in DD-RSH-CAM by −0.028 eV (−4.0%).", "DD-RSH-CAM's share of exact exchange comes from the electronic permittivity in r²SCAN, and wasn't made self-consistent. Fitted to the screening in the random-phase approximation on r²SCAN's bands, its inverse range is 1.20 Å⁻¹.", "On r²SCAN's lattice Ge's conduction-band bottom lies at Γ in r²SCAN, and in HSE06 the valleys at Γ and L are level to within 0.01 eV. A shallow donor's estimate takes the mass at Γ, which is much lighter, so it is too shallow.", "The search can still miss a lower structure. In 91 settled defects of a random sample, twelve further random starting structures at each charge that they held lowered the least energy at some Fermi level by over 0.1 eV in 11, in r²SCAN's first supercell. The median of those falls was 0.4 eV (17% of the gap), and the largest 1.9 eV. Counting unstable charges too, 27 of 424 states fell by over 0.1 eV. This record's values include no such further random structures.", "To scale any error here, 0.1 eV is 13% of this crystal's gap in HSE06. The tests and other runs of ours that the methods' notes cite mostly used earlier builds of the programs."], "on r²SCAN": ["Aligned by the mean electrostatic potential, HSE06's valence-band top lies 0.14 eV below r²SCAN's, and its conduction-band bottom 0.23 eV above r²SCAN's, whose gap is 0.39 eV with the supercell's settings. Unless it is said below, a deep level stays put while those edges move, so its depth changes by that edge's shift.", "With r²SCAN, VASP also relaxed the states that are stable or nearly so in a larger supercell, of 128 atoms whose images lie 16.1 Å apart, and corrected them likewise. That changed their energies by +0.19 eV at +1, +0.31 eV at 0 and +0.06 eV at −1. In that cell they and the perfect crystal were last relaxed with four k-points in place of one, which by itself changed their energies by up to 0.21 eV. The results include those changes, while the structures and the relaxation that follows a capture are the first cell's. Any other charge takes the change of the nearest one that was repeated. Counting from the valence-band top, the first cell alone gave (+1/0) at 0.24 eV; (0/−1) at 0.63 eV. A still larger cell might move (+1/0), (0/−1) and the formation energy by up to as much again, either way.", "At a charge of −1, it has 4 Ge at 2.28 to 2.75 Å, and one Ge atom has moved 1.3 Å away from it. At a charge of 0, with one unpaired electron and 39% of the atoms' spin on one As, it has 5 Ge at 2.34 to 2.82 Å, and one Ge atom has moved 1.4 Å away from it. At a charge of +1, it has 5 Ge at 2.42 to 2.94 Å, and one Ge atom has moved 1.6 Å away from it.", "From its element at 0 K, whatever else that would form, it costs 0.12 eV less.", "At a charge of −1 the defect can capture a hole from the valence-band top, which frees 0.38 eV. The atoms then move, by 2.7 amu^½ Å in mass-weighted distance, and give 0.12 eV to phonons, so the emission peaks at 0.26 eV. By the forces that set off that motion, the phonons' mean energy is 24 meV, and so the Huang–Rhys factor is 5.0. That makes the band 0.13 eV wide at half its height in the cold, and 0.19 eV at 300 K. The two states' parabolas cross 0.14 eV up, which is the classical barrier to capture without light. Any error in HSE06's gap passes into these energies. Stiff modes rule the phonons' mean energy, so the Huang–Rhys factor is a lower bound. In our tests of an earlier version of this method in GaN, emission peaks were 0.15 to 0.9 eV too low, or 4 to 26% of its gap.", "The charge 0 is stable by only 0.01 eV, which is within this method's error, so it may not be stable at all.", "The chemical potentials rest on energies at 0 K in r²SCAN, by our DFT code, of the elements, the host and any competing phases, each relaxed within its symmetry and searched for lower magnetic states in small cells. Those phases were picked from lists of known and predicted crystals by earlier calculations and learned potentials' estimates, so one may have been missed. Unmeasured cells that seem to be only the host with a little of the guest weren't counted."], "on HSE06": ["Our DFT code then relaxed the perfect cell and three of the defect's structures in HSE06, on the same lattice. The perfect cell's atoms hardly moved. The valence-band top is the perfect cell's highest level, moved by HSE06's step from its k-point to the true top, and the gap of 0.8 eV is HSE06's by our DFT code.", "At each structure's end our DFT code searched for a lower electronic state, with the net spin free. The atoms were held in that search, so it can miss a state that is lower only once they have moved. For the states that count it found none more than 0.03 eV lower.", "With r²SCAN, VASP also relaxed the states that are stable or nearly so in a larger supercell, of 128 atoms whose images lie 16.1 Å apart, and corrected them likewise. That changed their energies by +0.19 eV at +1, +0.31 eV at 0 and +0.06 eV at −1. In that cell they and the perfect crystal were last relaxed with four k-points in place of one, which by itself changed their energies by up to 0.21 eV. HSE06 wasn't run in that cell, and its energies at those charges are given the same changes. A still larger cell might move a level by up to as much again, either way. Any other charge takes the change of the nearest one that was repeated.", "As the Fermi level rises through the gap, the defect's charge goes from +1 to −1. (+1/−1) lies 0.43 eV above the valence-band top and 0.33 eV below the conduction-band bottom. It takes more than one electron at once, but there the charge 0 lies 0.01 eV higher, so near that a negative U isn't shown.", "Counting from the valence-band top, the study from r²SCAN's energies, in the same gap, has (+1/0) at 0.36 eV; (0/−1) at 0.38 eV.", "At a charge of −1, it has 4 Ge at 2.28 to 2.74 Å, and one Ge atom has moved 1.3 Å away from it. At a charge of +1, it has 4 Ge at 2.42 to 2.63 Å, and one Ge atom has moved 1.6 Å away from it.", "The defect's own relaxation in HSE06 gained 0.01 eV at +1, 0.01 eV at 0 and 0.01 eV at −1.", "The following capture's numbers are only for information, and aren't settled, since one of its two states isn't counted as stable. At a charge of −1 the defect can capture a hole from the valence-band top, which frees 0.42 eV. The atoms then move, by 2.7 amu^½ Å in mass-weighted distance, and give 0.12 eV to phonons, so the emission peaks at 0.30 eV. By the forces that set off that motion, the phonons' mean energy is 25 meV, and so the Huang–Rhys factor is 4.9. That makes the band 0.13 eV wide at half its height in the cold, and 0.19 eV at 300 K. The two states' parabolas cross 0.18 eV up, which is the classical barrier to capture without light. Any error in HSE06's gap passes into these energies. This capture is at the level (0/−1), 0.42 eV above the valence-band top and 0.34 eV below the conduction-band bottom. That isn't among the levels above, since the state at a charge of 0 misses being stable by 0.01 eV where it comes nearest. In that state, with one unpaired electron and 32% of the atoms' spin on one As, it has 5 Ge at 2.34 to 2.83 Å, and one Ge atom has moved 1.4 Å away from it."], "on DD-RSH-CAM": ["Our DFT code then relaxed the perfect cell and three of the defect's structures in DD-RSH-CAM, on the same lattice. The perfect cell's atoms hardly moved. The valence-band top is the perfect cell's highest level, moved by DD-RSH-CAM's step from its k-point to the true top, and the gap of 0.7 eV is DD-RSH-CAM's by our DFT code. DD-RSH-CAM's share of exact exchange falls from 100% at short range to 6% at long range, which is the inverse of the crystal's electronic permittivity, and is half way between at 0.4 Å.", "At each structure's end our DFT code searched for a lower electronic state, with the net spin free. The atoms were held in that search, so it can miss a state that is lower only once they have moved. For the states that count it found none more than 0.03 eV lower.", "With r²SCAN, VASP also relaxed the states that are stable or nearly so in a larger supercell, of 128 atoms whose images lie 16.1 Å apart, and corrected them likewise. That changed their energies by +0.19 eV at +1, +0.31 eV at 0 and +0.06 eV at −1. In that cell they and the perfect crystal were last relaxed with four k-points in place of one, which by itself changed their energies by up to 0.21 eV. DD-RSH-CAM wasn't run in that cell, and its energies at those charges are given the same changes. A still larger cell might move a level by up to as much again, either way. Any other charge takes the change of the nearest one that was repeated.", "As the Fermi level rises through the gap, the defect's charge goes from +1 to −1. (+1/−1) lies 0.36 eV above the valence-band top and 0.36 eV below the conduction-band bottom. It takes more than one electron at once, but there the charge 0 lies 0.02 eV higher, so near that a negative U isn't shown.", "Counting from the valence-band top, the study from r²SCAN's energies, in HSE06's gap of 0.8 eV, has (+1/0) at 0.36 eV; (0/−1) at 0.38 eV. That puts (+1/0) 0.40 eV and (0/−1) 0.38 eV below HSE06's conduction-band bottom.", "At a charge of −1, it has 4 Ge at 2.29 to 2.75 Å, and one Ge atom has moved 1.3 Å away from it. At a charge of +1, it has 5 Ge at 2.42 to 2.94 Å, and one Ge atom has moved 1.6 Å away from it.", "The defect's own relaxation in DD-RSH-CAM gained 0.00 eV at +1, 0.00 eV at 0 and 0.01 eV at −1.", "The following capture's numbers are only for information, and aren't settled, since one of its two states isn't counted as stable. At a charge of 0 the defect can capture an electron from the conduction-band bottom, which frees 0.38 eV. The atoms then move, by 2.7 amu^½ Å in mass-weighted distance, and give 0.14 eV to phonons, so the emission peaks at 0.23 eV. Of that relaxation, 0.02 eV is the correction for the cell's size. The motion and its forces are only those within the cell. By the forces that set off that motion, the phonons' mean energy is 23 meV, and so the Huang–Rhys factor is 6.2. That makes the band 0.13 eV wide at half its height in the cold, and 0.21 eV at 300 K. The two states' parabolas cross 0.10 eV up, which is the classical barrier to capture without light. Any error in DD-RSH-CAM's gap passes into these energies. This capture is at the level (0/−1), 0.34 eV above the valence-band top and 0.38 eV below the conduction-band bottom. That isn't among the levels above, since the state at a charge of 0 misses being stable by 0.02 eV where it comes nearest. In that state, with one unpaired electron and 31% of the atoms' spin on one As, it has 5 Ge at 2.35 to 2.82 Å, and one Ge atom has moved 1.4 Å away from it."]}, "run_times": ["HSE06 single point, with a search for lower states, in our DFT code (54 atoms): 136 s on 8 vCPUs (AMD EPYC).", "HSE06 relaxation, with a search for lower states, in our DFT code (54 atoms): 59 s on 8 vCPUs (AMD EPYC).", "HSE06 band edges of the host in our DFT code (2 atoms): 6 s on 16 vCPUs (AMD EPYC).", "HSE06 relaxation, with a search for lower states, in our DFT code, 2 runs (55 atoms): 15 to 22 s each on one H200.", "HSE06 relaxation, with a search for lower states, in our DFT code (55 atoms): 13 s on one H100.", "DD-RSH-CAM single point, with a search for lower states, in our DFT code (54 atoms): 165 s on 8 vCPUs (AMD EPYC).", "DD-RSH-CAM relaxation, with a search for lower states, in our DFT code (54 atoms): 87 s on 8 vCPUs (AMD EPYC).", "DD-RSH-CAM band edges of the host in our DFT code (2 atoms): 5 s on 16 vCPUs (AMD EPYC).", "DD-RSH-CAM relaxation, with a search for lower states, in our DFT code, 3 runs (55 atoms): 22 to 25 s each on one H200.", "HSE06 single point, with a search for lower states, in our DFT code (55 atoms): 13 s on one H200.", "DD-RSH-CAM single point, with a search for lower states, in our DFT code (55 atoms): 18 s on one H200.", "HSE06 single point of a reference in our DFT code (2 atoms): 28 s on 8 vCPUs (AMD EPYC).", "r²SCAN single point, with a search for lower states, in our DFT code, 4 runs (54 to 55 atoms): 49 to 76 s each on 8 vCPUs (AMD EPYC).", "r²SCAN single point of a reference in our DFT code (2 atoms): 5 s on 8 vCPUs (AMD EPYC).", "G₀W₀ of the host in our DFT code (2 atoms): 12 s on 16 vCPUs (AMD EPYC).", "G₀W₀ of a doped supercell in our DFT code, 2 runs (55 atoms): 64 to 113 s each on 16 vCPUs (AMD EPYC)."]}